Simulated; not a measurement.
{"formula": "Ti2Pt2In", "space_group": "P4/mbm", "property": "orbital make-up of the electronic states", "method": {"name": "r²SCAN, with Löwdin's projections of the states", "program": "our DFT code", "known_error": "In our tests on 61 crystals, our DFT code and VASP agreed within 0.05 eV on a centre and 1 point on a share nine times in ten, but another choice of orbitals often changes a share by 10 to 60% of itself, and typically moves a centre by 0.1 eV, or by 0.3 for an early metal's d and 0.7 for a metal's p."}, "notes": ["Our DFT code projects the states on free atoms' orbitals, made orthogonal by Löwdin's method, and our own script averages over energy, so counts and shares are approximate.", "A shell's centre is the mean energy of the middle 80% of its filled states, over all its element's atoms, and its marks are the means around their 10% and 90% points. Its count includes its share of the bonds, so a formally empty shell has one too.", "Energies are from the Fermi level, and states are counted down to −12 eV, or −17 for Ti 3d, In 5s and In 5p. A shell may have gaps between its marks, so its centre is a mean and needn't be a level. Weight in a distant band can pull a mark far out, and the centre too.", "Densities of states are of both spins, and are converged to about 5%, except beside narrow peaks and in dips. Those at the Fermi level are averaged over about 0.1 eV, so beside a steep edge they take in its tail.", "The rest of the states lies in shells that aren't named, such as most elements' outer s, or in no orbital, as between the atoms. Most metals' empty p shells aren't projected on, so their neighbours' counts and shares take in part of that weight.", "These states are calculated without spin–orbit coupling, which would split In 5p and Pt 5d."], "structure": {"cell": {"a": 7.386, "c": 3.135}, "sites": [["Ti", "4g", 0.1659, 0.6659, 0], ["Pt", "4h", 0.3688, 0.8688, 0.5], ["In", "2b", 0, 0, 0.5]], "relaxed_in": "r²SCAN", "starting_structure": "a calculated one from the Alexandria database"}, "values": {"filled_shells": {"Ti 3d": {"electrons_per_atom": 2.8, "centre_eV": -2.52, "lower_mark_eV": -5.6, "upper_mark_eV": -0.4}, "Pt 5d": {"electrons_per_atom": 8.9, "centre_eV": -4.24, "lower_mark_eV": -5.7, "upper_mark_eV": -2.5}, "In 5s": {"electrons_per_atom": 1.2, "centre_eV": -6.41, "lower_mark_eV": -8.8, "upper_mark_eV": -2.1}, "In 5p": {"electrons_per_atom": 2.5, "centre_eV": -3.5, "lower_mark_eV": -7.0, "upper_mark_eV": -0.8}}, "states_at_the_fermi_level_per_eV_per_atom": 0.64, "mean_states_per_eV_per_atom_in_ranges_from_the_fermi_level": {"−1.5 to 0 eV": 0.63, "−0.3 to 0 eV": 0.48, "0 to 0.3 eV": 0.75, "0 to 1.5 eV": 1.3}, "shares_at_the_fermi_level_percent": {"Ti 3d": 65, "Pt 5d": 15, "In 5p": 8, "In 5s": 1, "the rest": 11}, "states_at_the_fermi_level_per_eV_per_atom_of_its_element": {"Ti 3d": 1.04, "Pt 5d": 0.25, "In 5s": 0.027, "In 5p": 0.26}}, "ground_state": {"method": "r²SCAN", "program": "our DFT code", "energy_above_hull_meV_per_atom": 14, "magnetic_order": "none"}, "notes_on_the_results": {"notes": ["Within 1.5 eV of the Fermi level the density of states, per eV and atom and averaged over about 0.1 eV, is highest (1.94) at +1.05 eV. Within 1.5 eV of the Fermi level it is lowest (0.39) at −0.35 eV.", "The remaining notes are on the crystal's structure and ground state.", "The crystal lies 14 meV per atom above another structure of this formula, one built by analogy with a form of Ti₂Ni₂In, in space group P4_2/mnm."]}, "run_times": {"this_property": ["Our DFT code, r²SCAN single point with density of states (10 atoms, 275 k-points, 1,701-point k-mesh for the density of states): 26 s on 16 vCPUs (Intel Xeon)."]}}